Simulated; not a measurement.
{"formula": "Rb2NaAl6F21", "space_group": "C2", "property": "dielectric response", "method": {"name": "r²SCAN perturbation theory, at 0 K", "program": "dft", "known_error": "In our tests against measurements, in r²SCAN, electronic permittivities of main-group and closed-shell compounds were typically 4% too high (65 crystals)."}, "notes": ["The indices and the reflectance, at normal incidence, hold well below the gap and above the vibrations, and the polarisability is by Clausius and Mossotti's relation. A single permittivity is a mean over directions, and the single index and the reflectance follow from the mean electronic permittivity. The principal indices are listed lowest first, and the birefringence is their spread.", "Tensors have x along a and y in the plane of a and b, and a Born tensor is that of the atom at its site's listed position, with a row for each direction of the field. An element's sites are numbered in the structure's order.", "The listed frequencies are harmonic, at Γ and transverse, with each degenerate set given once, and a negative one is imaginary. Stability away from Γ wasn't calculated.", "The remaining notes are on the crystal's structure and ground state.", "The gap of a halide in r²SCAN is typically 25 to 35% too narrow, by our tests."], "caution": "Some of these results are doubtful; see the notes after them.", "structure": {"cell": {"a": 12.044, "b": 6.975, "c": 10.149, "beta": 113.2}, "sites": [["Rb", "4c", 0.1368, 0, 0.9067], ["Na", "2a", 0, 0.4787, 0], ["Al", "4c", 0.0635, 0.4651, 0.6909], ["Al", "4c", 0.1867, 0.2154, 0.31], ["Al", "4c", 0.1867, 0.716, 0.307], ["F", "2b", 0, 0.5127, 0.5], ["F", "4c", 0.0347, 0.6489, 0.2861], ["F", "4c", 0.0526, 0.2839, 0.3397], ["F", "4c", 0.1075, 0.2239, 0.1252], ["F", "4c", 0.1231, 0.4222, 0.8757], ["F", "4c", 0.1402, 0.717, 0.12], ["F", "4c", 0.1454, 0.9647, 0.3118], ["F", "4c", 0.1603, 0.2833, 0.6641], ["F", "4c", 0.1754, 0.6495, 0.712], ["F", "4c", 0.2308, 0.4656, 0.3133], ["F", "4c", 0.2305, 0.7045, 0.4989]], "relaxed_in": "r²SCAN", "starting_structure": "a measured one from the Crystallography Open Database"}, "values": {"static_permittivity": null, "electronic_permittivity": 1.87, "ionic_permittivity": null, "refractive_index": 1.37, "principal_refractive_indices": [1.364, 1.369, 1.37], "birefringence": 0.006, "reflectance_below_the_gap": 0.024, "electronic_polarisability_Å3_per_formula_unit": 21.0, "static_permittivity_tensor": null, "electronic_permittivity_tensor": [[1.87, 0, 0], [0, 1.88, 0], [0, 0, 1.86]], "born_charges_e": [{"site": "Rb", "mean": 1.22, "tensor": [[1.21, -0.03, -0.01], [-0.03, 1.24, -0.03], [-0.01, -0.03, 1.21]]}, {"site": "Na", "mean": 1.06, "tensor": [[1.04, 0, 0], [0, 1.04, 0], [0, 0, 1.11]]}, {"site": "Al1", "mean": 2.88, "tensor": [[3.1, 0, 0.01], [0, 2.71, 0.02], [-0.01, -0.08, 2.83]]}, {"site": "Al2", "mean": 2.88, "tensor": [[2.81, -0.17, -0.03], [-0.16, 3.0, 0.03], [0.06, -0.02, 2.82]]}, {"site": "Al3", "mean": 2.88, "tensor": [[2.81, 0.17, 0.01], [0.16, 3.0, 0.01], [-0.06, 0, 2.82]]}, {"site": "F1", "mean": -1.0, "tensor": [[-0.75, 0, 0], [0, -0.65, 0], [0, 0, -1.59]]}, {"site": "F2", "mean": -1.0, "tensor": [[-1.34, -0.34, -0.01], [-0.34, -0.96, 0.04], [-0.02, 0.04, -0.72]]}, {"site": "F3", "mean": -0.99, "tensor": [[-1.32, 0.34, -0.01], [0.33, -0.92, -0.01], [-0.01, -0.02, -0.74]]}, {"site": "F4", "mean": -0.97, "tensor": [[-0.85, 0.04, -0.01], [0.04, -0.87, -0.03], [-0.02, -0.02, -1.18]]}, {"site": "F5", "mean": -0.97, "tensor": [[-0.9, 0, -0.03], [-0.01, -0.86, 0.06], [-0.02, 0.06, -1.17]]}, {"site": "F6", "mean": -0.97, "tensor": [[-0.85, -0.04, 0.06], [-0.04, -0.89, 0.03], [0.05, 0.02, -1.18]]}, {"site": "F7", "mean": -0.99, "tensor": [[-0.75, 0.02, -0.03], [0.01, -1.52, -0.01], [-0.04, 0, -0.7]]}, {"site": "F8", "mean": -0.99, "tensor": [[-1.31, 0.34, 0], [0.33, -0.92, 0.01], [0.01, 0.03, -0.73]]}, {"site": "F9", "mean": -1.0, "tensor": [[-1.33, -0.34, 0.03], [-0.34, -0.96, -0.04], [0.02, -0.05, -0.71]]}, {"site": "F10", "mean": -1.0, "tensor": [[-0.75, -0.02, 0.03], [-0.01, -1.53, 0.01], [0.04, 0.01, -0.72]]}, {"site": "F11", "mean": -1.0, "tensor": [[-0.67, -0.06, 0], [-0.06, -0.72, 0], [0, 0, -1.61]]}], "infrared_active_frequencies_cm-1": [-26, 56, 58, 62, 71, 72, 76, 83, 90, 92, 100, 145, 148, 153, 159, 166, 168, 170, 183, 183, 186, 213, 213, 216, 219, 220, 222, 228, 229, 234, 234, 234, 241, 250, 258, 260, 267, 273, 299, 303, 307, 307, 317, 322, 328, 328, 329, 334, 334, 348, 364, 364, 366, 372, 377, 378, 387, 388, 402, 445, 459, 460, 480, 487, 565, 565, 573, 579, 582, 584, 591, 594, 597, 608, 608, 616, 616, 630, 634, 636, 639, 673, 674, 679, 694, 697, 743], "permittivity_that_each_adds": null, "other_optical_frequencies_cm-1": [], "highest_polar_longitudinal_frequency_cm-1": 795}, "ground_state": {"method": "r²SCAN", "program": "dft", "energy_above_hull_meV_per_atom": 1, "magnetic_order": "none"}, "notes_on_the_results": {"notes": ["The static permittivity is too unsure to count as a result. A polar vibration, at 26i cm⁻¹, is too near zero to tell whether the crystal would distort, since for such a vibration a real frequency under 28 cm⁻¹ can't be told from an imaginary one. From the electrons and the real vibrations alone, the static permittivity would be 5.76 along b, and from 4.79 to 5.48 in the plane of a and c, with a mean of 5.34. That leaves out a polar vibration that came out imaginary or at zero, so a real crystal's value may be far higher for a field along that vibration's dipole.", "The lowest optical vibration's kinetic energy is 84% F and 15% Rb, and the highest one's 62% Al and 38% F.", "By site, the lowest vibration's kinetic energy is 18% F10, 16% F11, 15% F7, 15% F4, 15% Rb and 14% F6."]}, "run_times": {"this_property": ["r²SCAN DFPT Γ-point phonons, permittivity and Born charges with their ground state (30 atoms, 24 k-points, further k-points of its own for the field's response): 72 s on 16 vCPUs (AMD EPYC)."]}}